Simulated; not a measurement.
{"formula": "Zr5C3N2", "space_group": "R-3m", "property": "electron–phonon coupling and superconductivity", "method": {"name": "Harmonic phonons and their coupling to the electrons by linear response in r²SCAN, without spin–orbit coupling, and then the isotropic Eliashberg equations, with an assumed μ* of 0.13, the conventional value (arXiv:cond-mat/9604124), which we take at the phonons' root mean square energy", "program": "dft", "known_error": "In our tests on 39 superconductors it gave 0.3 to 5.5 times the measured transition temperature, and typically 1.3 times, on 20 its λ was typically 1.5 times the value inferred from experiment, and a few metals that hardly superconduct, or don't, got transitions of up to 12 K."}, "notes": ["The mesh of phonons stands for a supercell 13 Å wide. The electrons' smearing of 0.4 eV, with which the phonons were calculated, can hide a weak charge-density wave. For the sums over the Fermi surface, the phonons and their coupling were interpolated onto a much denser mesh.", "Our own script gets the gap at 0 K, which is Δ and not 2Δ, from the isotropic transition by Mitrović's fit, the coherence length from that gap, and the penetration depth from λ and the plasma energy, as means over directions for a crystal without defects."], "caution": "Some of these results are doubtful; see the notes after them.", "structure": {"cell": {"a": 3.296, "c": 40.453}, "sites": [["Zr", "3a", 0, 0, 0], ["Zr", "6c", 0, 0, 0.1994], ["Zr", "6c", 0, 0, 0.3995], ["C", "3b", 0, 0, 0.5], ["C", "6c", 0, 0, 0.2988], ["N", "6c", 0, 0, 0.1002]], "relaxed_in": "r²SCAN", "starting_structure": "a calculated one, made by putting other elements into a structure from the Materials Project or the Crystallography Open Database and relaxing it with the learned potential PET-OMat"}, "values": {"electron_phonon_coupling_lambda": 0.39, "lambda_by_the_element_that_moves": {"Zr": 0.2, "C": 0.11, "N": 0.08}, "three_lowest_branches_share_of_lambda_percent": 9, "most_strongly_coupled_share_of_the_zone_that_gives_half_of_lambda_percent": 43, "superconducting_temperature_K": 0.61, "superconducting_temperature_at_other_mu_star_K": {"0.10": 1.5, "0.16": 0.18}, "superconducting_temperature_anisotropic_K": 0.61, "superconducting_temperature_by_mcmillans_formula_K": 0.72, "superconducting_temperature_by_allen_and_dynes_formula_K": 0.73, "superconducting_gap_meV": 0.092, "london_penetration_depth_nm": 41, "coherence_length_nm": 1400, "sommerfeld_coefficient_with_phonon_enhancement_mJ_per_K2_per_mol_of_formula_units": 6.6, "states_of_both_spins_at_fermi_level_per_eV_per_atom": 0.2, "plasma_energy_eV": 5.6, "root_mean_square_fermi_speed_1e6_m_per_s": 0.88, "coupling_weighted_logarithmic_mean_phonon_energy_meV": 39, "coupling_weighted_root_mean_square_phonon_energy_meV": 48, "lambda_times_mean_square_phonon_energy_meV2": 920, "phonon_energy_below_which_half_of_lambda_lies_meV": 37, "highest_phonon_energy_meV": 82}, "ground_state": {"method": "r²SCAN", "program": "dft", "energy_above_hull_meV_per_atom": 8, "magnetic_order": "none"}, "notes_on_the_results": {"notes": ["The anisotropic transition temperature is from equations that let the gap vary over the Fermi surface, and follow the density of states away from the Fermi level. At a quarter of that temperature, the middle 90% of the states at the Fermi level have gaps of 0.077 to 0.107 meV, a spread of 33% of their mean. With a transition under 1 K, that spread is unsure, and isn't among the values.", "With an eighth of the points on the mesh for the Fermi surface, λ comes out within 1%, and the transition within 0.1 K. The full mesh's density of states is within 3% of the converged one. The phonons' own mesh wasn't refined. At q = (0, 0, 1.5) and q = (0.5, 0, 0.5) in the reciprocal axes of the cell that is given, where a distortion would double the primitive cell, the phonons are merely interpolated, so an instability there could be missed."]}, "run_times": {"this_property": ["r²SCAN single point, 2 runs (10 atoms): 6 s (100 k-points) and 20 s (675 k-points) on 4 vCPUs (Intel Xeon).", "r²SCAN relaxation (10 atoms, 361 k-points, 4 steps): 4 s on 16 vCPUs (AMD EPYC).", "r²SCAN DFPT electron–phonon coupling with its ground state, Boltzmann resistivity and Eliashberg equations (10 atoms, 432 k-points, 16-point q-mesh, 8,192-point fine k- and q-mesh): 37 min on 60 vCPUs (Intel Xeon).", "Together these used 37 vCPU-hours."]}}